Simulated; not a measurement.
{"formula": "ScZrMoO6", "space_group": "P4_2nm", "property": "phonon spectrum", "method": {"name": "harmonic phonons by finite displacements in r²SCAN+U", "program": "The DFT code for the forces and phonopy 4.13 for the interpolation, with our own scripts for the force constants and sums", "known_error": "In our tests of r²SCAN on magnetic insulators, mostly with a U, the highest optical frequency at Γ, without any longitudinal shift, was typically 1% from the measured one and at worst 35% (17 crystals), and the entropy, which lacks the spins' part, up to 22% too low (4)."}, "notes": ["The force constants are from frozen waves at 8 distinct wavevectors, on a superlattice that is at least 9 Å across.", "Its magnetic state has less symmetry than its space group, as has any distortion that comes with it, which can split modes, and where it makes two kinds of one named point, the softer is listed.", "The LO–TO splitting is from Born charges and ε∞ found by perturbation theory with PBEsol+U, on the crystal as relaxed in PBEsol+U, with a U of 4.38 eV on Mo, so the longitudinal modes and the highest frequency are less sure than the rest.", "On a superlattice under 10 Å across the displacements may be off by 5% or more, since it has few of the long waves on which they rest.", "The sums over the modes are given whether or not the crystal survives to each temperature, and leave out anharmonicity, thermal expansion and the spins' part.", "An instability between the calculated wavevectors could be missed, as could a weak one to a uniform strain.", "The Debye temperature is that of a Debye spectrum with the same mean frequency, and can lie far from the usual one, which rests on the sound waves.", "The dispersion's lines are in the reciprocal axes of the conventional cell, and run from Γ up to the wave that doubles the primitive cell. A point with * is interpolated, which is least sure for the lowest branches, and can make a real mode imaginary. At ζ = 0 the longitudinal modes have their shift for that direction. On a superlattice under 10 Å across, a low mode with * can be off by half or more, as one was in our test of HfVGe. The moments make some equivalent directions unlike. Each line is only one of those, and its indices don't say which.", "The remaining notes are on the crystal's structure and ground state.", "The gap in r²SCAN+U may be too narrow, but a U on Mo or W can also open a gap in a crystal that is really a metal.", "r²SCAN+U can choose the wrong magnetic order, or give one to a crystal that really has none.", "A U can give moments to a compound with one d electron that really has none, as it does the metal SrVO₃, and VO₂, whose ions really pair."], "structure": {"cell": {"a": 4.751, "c": 9.599}, "sites": [["Sc", "2a", 0, 0, 0], ["Zr", "2a", 0, 0, 0.3408], ["Mo", "2a", 0, 0, 0.6703], ["O", "4c", 0.1926, 0.1926, 0.8297], ["O", "4c", 0.1921, 0.1921, 0.509], ["O", "4c", 0.2143, 0.2143, 0.1713]], "relaxed_in": "r²SCAN+U (U = 2.7 eV on Mo)", "starting_structure": "a calculated one from the Alexandria database"}, "values": {"has_imaginary_modes": false, "highest_frequency_cm-1": 805, "optical_frequencies_at_gamma_cm-1": [65, 65, 124, 124, 124, 126, 150, 150, 200, 208, 237, 237, 249, 256, 259, 259, 277, 277, 291, 295, 295, 301, 316, 333, 343, 343, 359, 393, 393, 394, 400, 400, 420, 436, 436, 463, 463, 474, 498, 519, 519, 537, 537, 544, 555, 585, 680, 687, 689, 771, 805], "frequencies_at_zone_boundary_cm-1": {"A": [41, 41, 77, 77, 115, 115, 160, 171, 190, 190, 206, 206, 210, 216, 226, 226, 230, 234, 246, 246, 259, 259, 307, 309, 309, 321, 372, 372, 377, 380, 383, 383, 398, 398, 429, 429, 433, 438, 447, 447, 450, 456, 472, 472, 526, 526, 542, 542, 670, 677, 743, 745, 768, 775], "M": [43, 43, 81, 81, 102, 102, 118, 118, 169, 169, 202, 202, 227, 227, 233, 233, 244, 244, 277, 277, 307, 307, 308, 308, 314, 314, 326, 326, 352, 352, 392, 392, 417, 417, 423, 423, 434, 434, 439, 439, 457, 457, 466, 466, 534, 534, 541, 541, 679, 679, 736, 736, 776, 776], "Z": [48, 48, 70, 70, 118, 118, 143, 143, 147, 147, 158, 158, 204, 204, 224, 224, 241, 241, 272, 272, 275, 275, 325, 325, 330, 330, 339, 339, 382, 382, 398, 398, 407, 407, 422, 422, 436, 436, 472, 472, 514, 514, 523, 523, 538, 538, 570, 570, 675, 675, 707, 707, 792, 792], "X": [93, 93, 138, 138, 150, 150, 158, 158, 162, 162, 179, 179, 211, 211, 222, 222, 230, 230, 258, 258, 277, 277, 291, 291, 313, 313, 339, 339, 373, 373, 382, 382, 399, 399, 404, 404, 447, 447, 481, 481, 488, 488, 524, 524, 538, 538, 576, 576, 665, 666, 737, 737, 793, 794], "R": [103, 103, 126, 126, 150, 150, 161, 161, 172, 172, 187, 187, 202, 202, 222, 222, 228, 228, 259, 259, 266, 266, 293, 293, 306, 306, 346, 346, 359, 359, 393, 393, 397, 397, 414, 414, 452, 452, 475, 475, 488, 488, 521, 521, 544, 544, 575, 575, 656, 656, 758, 758, 778, 778]}, "dispersion_cm-1": {"(ζ, 0, 0)": {"ζ = 0": [0, 0, 0, 65, 86, 124, 124, 126, 132, 150, 200, 208, 209, 237, 242, 249, 256, 259, 271, 277, 291, 294, 295, 301, 314, 316, 333, 343, 359, 360, 393, 394, 394, 400, 409, 420, 436, 437, 463, 474, 498, 506, 519, 537, 537, 544, 555, 585, 680, 687, 689, 767, 771, 805], "ζ = 1/4*": [66, 93, 100, 105, 118, 121, 134, 142, 152, 170, 193, 200, 205, 212, 227, 229, 244, 249, 255, 275, 281, 294, 301, 308, 316, 319, 322, 340, 359, 366, 385, 391, 398, 400, 408, 411, 439, 444, 469, 476, 492, 504, 510, 516, 542, 546, 575, 578, 676, 678, 709, 759, 778, 801], "ζ = 1/2": [93, 93, 138, 138, 150, 150, 158, 158, 162, 162, 179, 179, 211, 211, 222, 222, 230, 230, 258, 258, 277, 277, 291, 291, 313, 313, 339, 339, 373, 373, 382, 382, 399, 399, 404, 404, 447, 447, 481, 481, 488, 488, 524, 524, 538, 538, 576, 576, 665, 666, 737, 737, 793, 794]}, "(ζ, ζ, 0)": {"ζ = 0": [0, 0, 0, 65, 86, 124, 124, 126, 132, 150, 200, 208, 209, 237, 242, 249, 256, 259, 271, 277, 291, 294, 295, 301, 314, 316, 333, 343, 359, 360, 393, 394, 394, 400, 409, 420, 436, 437, 463, 474, 498, 506, 519, 537, 537, 544, 555, 585, 680, 687, 689, 767, 771, 805], "ζ = 1/4*": [70, 80, 83, 107, 121, 137, 147, 162, 163, 171, 186, 189, 198, 207, 217, 240, 247, 260, 262, 265, 272, 291, 296, 305, 306, 329, 338, 344, 351, 369, 372, 396, 397, 409, 410, 418, 438, 447, 462, 465, 471, 488, 495, 526, 529, 541, 554, 572, 661, 687, 721, 755, 784, 799], "ζ = 1/2": [43, 43, 81, 81, 102, 102, 118, 118, 169, 169, 202, 202, 227, 227, 233, 233, 244, 244, 277, 277, 307, 307, 308, 308, 314, 314, 326, 326, 352, 352, 392, 392, 417, 417, 423, 423, 434, 434, 439, 439, 457, 457, 466, 466, 534, 534, 541, 541, 679, 679, 736, 736, 776, 776]}, "(0, 0, ζ)": {"ζ = 0": [0, 0, 0, 65, 65, 124, 124, 124, 126, 150, 150, 200, 208, 237, 237, 256, 259, 259, 272, 277, 277, 295, 295, 301, 316, 330, 343, 343, 359, 393, 393, 394, 400, 400, 420, 436, 436, 460, 463, 463, 492, 519, 519, 537, 537, 544, 555, 584, 680, 686, 689, 697, 774, 805], "ζ = 1/4*": [35, 35, 66, 66, 76, 122, 122, 131, 143, 153, 153, 172, 222, 232, 232, 238, 247, 248, 248, 274, 274, 301, 310, 310, 322, 337, 339, 339, 368, 391, 396, 396, 402, 402, 425, 430, 430, 450, 467, 467, 504, 517, 517, 537, 537, 537, 560, 580, 674, 682, 700, 702, 780, 801], "ζ = 1/2": [48, 48, 70, 70, 118, 118, 143, 143, 147, 147, 158, 158, 204, 204, 224, 224, 241, 241, 272, 272, 275, 275, 325, 325, 330, 330, 339, 339, 382, 382, 398, 398, 407, 407, 422, 422, 436, 436, 472, 472, 514, 514, 523, 523, 538, 538, 570, 570, 675, 675, 707, 707, 792, 792]}}, "density_of_states": {"bin_width_cm-1": 50, "percent_of_modes": [0, 4, 8, 9, 11, 8, 9, 10, 10, 8, 7, 3, 0, 4, 2, 5, 0]}, "mean_frequency_cm-1": 362, "mean_frequency_by_element_cm-1": {"Sc": 264, "Zr": 200, "Mo": 245, "O": 424}, "debye_temperature_of_the_mean_frequency_K": 694, "widest_gap_cm-1": 69, "branch_groups": [{"branches": 48, "range_cm-1": [0, 585], "kinetic_energy_percent": {"O": 63, "Sc": 12, "Zr": 12, "Mo": 12}}, {"branches": 6, "range_cm-1": [654, 805], "kinetic_energy_percent": {"O": 94}}], "zero_point_energy_meV_per_atom": 67.2, "vibrational_free_energy_meV_per_atom": {"50 K": 67, "100 K": 66, "200 K": 58, "298 K": 43, "600 K": -40, "1000 K": -205}, "vibrational_entropy_J_per_K_mol_atoms": {"50 K": 0.9, "100 K": 3.9, "200 K": 11.5, "298 K": 18.3, "600 K": 33.3, "1000 K": 45.4}, "isochoric_heat_capacity_J_per_K_mol_atoms": {"50 K": 2.2, "100 K": 7.1, "200 K": 15.0, "298 K": 19.1, "600 K": 23.1, "1000 K": 24.3}, "isochoric_specific_heat_at_298_K_J_per_g_K": 0.523, "mean_on_site_force_constant_N_per_m": {"Sc": 222, "Zr": 302, "Mo": 453, "O": 200}, "rms_displacement_along_one_axis_at_298_K_Å": {"Sc": 0.071, "Zr": 0.072, "Mo": 0.059, "O": 0.078}, "rms_displacement_along_one_axis_at_0_K_Å": {"Sc": 0.042, "Zr": 0.036, "Mo": 0.032, "O": 0.056}, "rms_displacement_by_axis_at_298_K_Å": {"Sc": {"c": 0.065, "perpendicular to c": 0.074}, "Zr": {"c": 0.065, "perpendicular to c": 0.075}, "Mo": {"c": 0.057, "perpendicular to c": 0.06}, "O": {"c": 0.072, "perpendicular to c": 0.081}}}, "ground_state": {"method": "r²SCAN+U", "program": "dft", "energy_above_hull_meV_per_atom": 57, "magnetic_order": "antiferromagnetic"}, "notes_on_the_results": {"notes": ["The optical frequencies at Γ are without the shift of the longitudinal modes, which takes none above the highest.", "The zone's boundary is listed only where a wave doubles the cell. The softest mode there has 60% of its kinetic energy on Zr, 22% on Mo and 14% on Sc, and moves the atoms mostly perpendicular to c. Zr moves furthest.", "The forces are those of its calculated antiferromagnetic order at 0 K."]}, "run_times": {"this_property": ["r²SCAN+U single point, 245 runs (spin-polarised): from 24 s (36 atoms, 64 k-points) to 3.0 min (72 atoms, 32 k-points) on 16 vCPUs, summing to 5.1 h.", "PBEsol+U single point, 2 runs (36 atoms, 24 k-points, spin-polarised): 34 to 37 s each on 4 vCPUs (AMD EPYC).", "PBEsol+U single point (36 atoms, 90 k-points, spin-polarised): 27 s on 16 vCPUs (AMD EPYC).", "PBEsol+U search for the lowest filling of the orbitals (36 atoms, 12 k-points, spin-polarised, light settings): 2.9 min on 4 vCPUs (AMD EPYC).", "PBEsol+U relaxation (36 atoms, 24 k-points, spin-polarised, 6 steps): 27 s on 16 vCPUs (AMD EPYC).", "PBEsol+U single point with band energies, 3 runs (36 atoms, 90 k-points, spin-polarised): from 26 s (bands at 24 k-points) to 93 s (bands at 75 k-points) on 16 vCPUs (AMD EPYC), summing to 2.6 min.", "PBEsol+U DFPT permittivity and Born charges with their ground state (36 atoms, 32 k-points, further k-points of its own for the field's response, spin-polarised): 45 s on 16 vCPUs (AMD EPYC).", "phonopy, phonon spectrum and thermal properties from given force constants (18 atoms): 5 s on 4 vCPUs (AMD EPYC).", "phonopy, phonon density of states from given force constants (18 atoms): 2 s on 4 vCPUs (AMD EPYC).", "phonopy, phonon dispersion from given force constants (18 atoms): 1 s on 4 vCPUs (AMD EPYC).", "Together these used 84 vCPU-hours."]}}